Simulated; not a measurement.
{"formula": "Rb3K2NaBr6", "space_group": "C2/m", "property": "effective masses", "method": {"name": "r²SCAN+rVV10 without spin–orbit coupling or phonons, as the bare bands' conductivity masses, averaged over each edge's carriers at 300 K", "program": "The DFT code and BoltzTraP2 26.3.1", "known_error": "We have no test on bands as narrow as its holes', whose masses depend strongly on the functional, and whose real carriers often hop as small polarons, while in our tests the electrons' masses of 12 semiconductors were 8% off HSE06's."}, "notes": ["A carrier's mass is the harmonic mean over directions.", "The distance to the next band is the least at one k-point, among the states within 0.1 eV of the edge.", "The remaining notes are on the crystal's structure and ground state.", "The gap of a halide in r²SCAN+rVV10 is typically 25 to 35% too narrow, by our tests."], "structure": {"cell": {"a": 8.052, "b": 13.936, "c": 8.111, "beta": 109.37}, "sites": [["Rb", "2a", 0, 0, 0], ["Rb", "4g", 0, 0.329, 0], ["K", "4h", 0, 0.1656, 0.5], ["Na", "2d", 0, 0.5, 0.5], ["Br", "4i", 0.2594, 0, 0.7307], ["Br", "8j", 0.2342, 0.3411, 0.7268]], "relaxed_in": "r²SCAN+rVV10", "starting_structure": "a calculated one from the Alexandria database"}, "values": {"electron_mass_mₑ": 0.38, "electron_density_of_states_mass_mₑ": 0.38, "effective_density_of_conduction_states_at_300_K_per_cm3": 5.8e+18, "conduction_bottom_at": "Γ", "distance_to_the_next_conduction_band_eV": 1.93, "hole_mass_mₑ": 3.3, "hole_masses_by_direction_mₑ": {"at 8° from [101]": 3.2, "across that direction": 3.4}, "hole_density_of_states_mass_mₑ": 4.9, "effective_density_of_valence_states_at_300_K_per_cm3": 2.7e+20, "valence_top_at": "Γ", "distance_to_the_next_valence_band_eV": 0.0}, "ground_state": {"method": "r²SCAN+rVV10", "program": "dft", "energy_above_hull_meV_per_atom": 18, "magnetic_order": "none"}, "run_times": {"this_property": ["r²SCAN+rVV10 single point with band energies, 5 runs (12 atoms, 3×3×3 k-mesh): from 7 s (bands at 39 k-points) to 16 s (bands at 320 k-points) on 16 vCPUs, summing to 60 s.", "r²SCAN+rVV10 single point with band energies (12 atoms, 3×3×3 k-mesh, bands at 5 k-points): 6 s on 4 vCPUs (AMD EPYC).", "BoltzTraP2, band interpolation and Boltzmann transport (12 atoms, 13 bands, 446 irreducible k-points): 19 s on 4 vCPUs (Intel Xeon).", "Together these used 18 vCPU-minutes."]}}